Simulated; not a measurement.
{"formula": "LiPbScO4", "space_group": "Imma", "property": "electric field gradients and quadrupole couplings", "method": {"name": "r²SCAN", "program": "dft", "known_error": "In our tests on 74 crystals, 83 quadrupole couplings of various elements lay typically 10% from the measured ones, and within 25% four times in five, though small ones can be far off."}, "notes": ["The gradients are for atoms at rest. Vzz is the tensor's principal value of largest size. A coupling is the size of eQVzz/h, for the isotope's tabulated quadrupole moment Q (Stone, IAEA, INDC(NDS)-0833, 2021). A site's number counts its element's sites in the structure's order.", "Spin–orbit coupling is left out, which can move the gradients at and beside Pb. In our tests it moved some heavy elements' by next to nothing, and Bi's in Bi₂Se₃ by over half.", "We haven't compared a gradient at Pb with measurement, so the known error doesn't cover it.", "The remaining notes are on the crystal's structure and ground state.", "The gap in r²SCAN is typically 20 to 30% too narrow, by our tests."], "caution": "Some of these results are doubtful; see the notes after them.", "values": {"sites": {"Li": {"Vzz_1e21_V_per_m2": 0.011, "asymmetry": 0.67, "isotope": "7Li", "quadrupole_coupling_size_MHz": 0.011, "highest_NQR_line_MHz": 0.006}, "Pb": {"Vzz_1e21_V_per_m2": -14.8, "asymmetry": 0.54}, "Sc": {"Vzz_1e21_V_per_m2": -2.37, "asymmetry": 0.86, "Vzz_axis": "at 44° to its shortest bond (to O)", "isotope": "45Sc", "quadrupole_coupling_size_MHz": 12.6, "highest_NQR_line_MHz": 2.49}, "O1": {"Vzz_1e21_V_per_m2": 7.37, "asymmetry": 0.09, "isotope": "17O", "quadrupole_coupling_size_MHz": 4.56, "highest_NQR_line_MHz": 1.37}, "O2": {"Vzz_1e21_V_per_m2": -6.47, "asymmetry": 0.61, "isotope": "17O", "quadrupole_coupling_size_MHz": 4.01, "highest_NQR_line_MHz": 1.13}}}, "structure": {"cell": {"a": 6.287, "b": 6.497, "c": 8.975}, "sites": [["Li", "4e", 0, 0.25, 0.6305], ["Pb", "4a", 0, 0, 0], ["Sc", "4c", 0.25, 0.25, 0.25], ["O", "8h", 0, 0.0312, 0.2408], ["O", "8i", 0.2359, 0.25, 0.0098]], "relaxed_in": "r²SCAN", "starting_structure": "a calculated one from the Alexandria database"}, "ground_state": {"method": "r²SCAN", "program": "dft", "energy_above_hull_meV_per_atom": 62, "magnetic_order": "none"}, "notes_on_the_results": {"notes": ["Where the asymmetry is near 1, Vzz's sign and axis say little."]}, "run_times": {"this_property": ["r²SCAN single point with electric field gradients (14 atoms, 192 k-points): 19 s on 4 vCPUs (Intel Xeon)."]}}